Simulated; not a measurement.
{"formula": "Y3Mg3IrCuAu", "space_group": "P-6", "property": "Mössbauer parameters", "of": {"nucleus": "193Ir"}, "method": {"name": "r²SCAN", "program": "dft", "known_error": "These runs use's own PAW data, which differ from the ground state's."}, "notes": ["Spin–orbit coupling is left out, which can move the gradients at and beside Ir and Au. In our tests it moved some heavy elements' by next to nothing, and Bi's in Bi₂Se₃ by over half."], "values": {"sites": {"Ir": {"isomer_shift_mm_per_s": 2.16, "quadrupole_splitting_mm_per_s": 4.12, "Vzz_1e21_V_per_m2": 26.7, "asymmetry": 0, "Vzz_axis": "along c"}}}, "structure": {"cell": {"a": 7.521, "c": 3.95}, "sites": [["Y", "3j", 0.3133, 0.0708, 0], ["Mg", "3k", 0.0899, 0.6665, 0.5], ["Ir", "1b", 0, 0, 0.5], ["Cu", "1c", "1/3", "2/3", 0], ["Au", "1f", "2/3", "1/3", 0.5]], "relaxed_in": "r²SCAN", "starting_structure": "a calculated one from the Open Quantum Materials Database"}, "ground_state": {"method": "r²SCAN", "program": "dft", "energy_above_hull_meV_per_atom": 0, "magnetic_order": "none"}, "notes_on_the_results": {"notes": ["The parameters are for atoms at rest. Velocities are for the γ ray of 73 keV. The splitting has the sign of eQVzz, for the ground level's tabulated quadrupole moment Q of +751 mb (Stone, IAEA, INDC(NDS)-0833, 2021).", "By Löwdin's projections in the DFT code, Ir's d orbitals hold 8.31 electrons, and dxy + dx²−y² − (dxz + dyz)/2 − dz² is +0.05, with z along the axis of Vzz. These counts move charge from anions to cations, so they compare only between sites with like neighbours, and to about 0.03 electron. A positive imbalance makes Vzz more positive, but uneven p orbitals, which aren't counted, often outweigh it.", "The isomer shift is against Ir metal, from the density at the nucleus by a straight line that is fitted to the measured shifts of 7 sites. So few sites make the known error itself unsure, and five of them are complex ions, which we calculated in salts of our own choice."]}, "run_times": {"this_property": ["r²SCAN single point with electric field gradients (9 atoms, 2,541 k-points): 68 s on 4 vCPUs (Intel Xeon).", "r²SCAN single point with electric field gradients on a coarser k-mesh as a check (9 atoms, 1,200 k-points): 58 s on 4 vCPUs (Intel Xeon).", "r²SCAN single point (9 atoms, 588 k-points): 40 s on 4 vCPUs (AMD EPYC).", "Together these used 11 vCPU-minutes."]}}